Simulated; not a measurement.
{"material": "amorphous Hf₂Ta₂O₉ on monolayer MoS₂", "family": "amorphous insulators on monolayer channels", "design": {"channel": "MoS2", "host": "Ta", "guest": "Hf", "share": 0.5, "nitrogen": 0}, "what": "one periodic stack of amorphous Hf₂Ta₂O₉ and monolayer MoS₂, with two interfaces", "formula": "Hf16Mo12Ta16H8O76S24", "method": "A stack is periodic, with one perfect trigonal prismatic sheet of 12 formula units between the two faces of a film of the insulator. The film was melted and quenched alone by the learned potential PET-MAD, with every mass set to 25 u, and four hydrogens on each face, which extra anions balance (two H₂O in an oxide). Restraints kept it within 21 Å, the anions apart, and each hydrogen on an anion near its face. That potential, with D3's dispersion, laid the sheet on the film and set the stack's height. Then r²SCAN+rVV10 relaxed its atoms for up to about eight steps at Γ, and r²SCAN at one other k-point lined up the sheet and the film's middle by the potentials at their atoms. The insulator's edges are medians over 6 cells of the glass alone, which PET-MAD quenched and r²SCAN relaxed. They are from PBE0 with 1/ε∞ of exact exchange, in one snapshot of PET-MAD's zero-point and 300 K vibrations. The sheet is cut from the 2H crystal, as r²SCAN+rVV10 relaxes that. Its edges are the free sheet's in HSE06, each moved as spin–orbit coupling moves r²SCAN's. The code is our DFT code, but for the crystal, the spin–orbit shifts and the glass's ε∞, which are VASP's.", "check_against_measurements": {"summary": "This method failed its check, against 20 barriers for holes by photoemission on MoS₂ and WS₂ of one or more layers. A change of insulator was 1.31 eV off (root mean square), where 0.5 was allowed and predicting no change gives 1.28. The values were 1.0 eV off, and the worst, one each of TiO₂ and ZnO, 2.5 eV. Three changes of channel on silica were 0.95 eV off, against 0.57. Six conduction edges by internal photoemission were from 0.4 eV too low to 1.4 eV too high. These figures are from before hydrogen was tethered to the anions in the melt. The channel's gap, which the barrier for electrons subtracts, is unchecked, as are the density, the permittivity and the bonds.", "properties": {}}, "caveats": ["The barriers rest on the dipoles of the film's faces, which the potential and the assumed amount of hydrogen set, and the standard errors leave that out. The potential feels no long-range field, and nothing keeps a film unpolarised. So a stack's barriers are for the film's middle, between faces whose own can differ by 2 eV. An insulator that is grown on a sheet may meet it quite differently, and its screening of the sheet's gap isn't included.", "A stack has a gap if r²SCAN gives it over 0.3 eV at its one k-point. The others are averaged in, and the mean is unsound if they are the majority.", "By our own rule, a cell is partly crystallised if its cations' strongest Bragg peak is over half a perfect crystal's. Glassy ones have 0.15 to 0.4 of it, and some lie between.", "The hybrid's gaps of these glasses can miss those of real films by about 2 eV either way. Silica's is 9.9 eV against a measured 8.9 (Afanas'ev and Stesmans, 2000).", "The quick quench leaves defects in some films, such as molecules of water, or silicon with under four anions."], "against_photoemission": "This very pair wasn't compared. In the check's Hf₀.₆₄Al₀.₃₆O₁.₈₂ on multilayer MoS₂, the barrier for holes is 0.34 eV below one group's measured value. In the check's HfO₂ on multilayer MoS₂, the barrier for holes is 0.19 eV above the median of 2 series of measurements (whose values span 0.2 eV). This design may miss by another amount.", "this_stack": {"electron_barrier_ev": 1.356, "hole_barrier_ev": 2.433, "r2scan_gap_at_one_k_point_ev": 2.131}, "mean_of_all_stacks": {"electron_barrier_ev": 1.535, "hole_barrier_ev": 2.255, "percent_with_a_gap": 100.0}, "partly_crystallised": false, "strongest_bragg_peak_of_the_cations": 0.389, "closest_pair_across_without_hydrogen": {"atoms": "S–O", "angstrom": 2.97}, "hydrogens_on_no_anion": 0, "oxygens_with_two_or_more_hydrogens": 1, "quench_ps": 14.4, "structure_from_learned_potential": {"lattice_angstrom": [[11.0, 0.0, 0.0], [-5.5, 9.526, 0.0], [0.0, 0.0, 25.992]], "sites_fractional": [["Mo", 0.1772, 0.6649, 0.0583], ["S", 0.8449, 0.3333, 0.9985], ["S", 0.8446, 0.3323, 0.1181], ["Mo", 0.3454, 1.0, 0.0585], ["S", 0.0102, 0.6644, 0.9986], ["S", 0.0116, 0.6664, 0.1181], ["Mo", 0.1781, 0.1663, 0.0583], ["S", 0.8448, 0.8327, 0.9984], ["S", 0.8462, 0.8335, 0.1173], ["Mo", 0.3439, 0.4985, 0.0577], ["S", 0.0114, 0.1665, 0.9985], ["S", 0.0112, 0.1664, 0.118], ["Mo", 0.5116, 0.832, 0.0581], ["S", 0.1771, 0.4987, 0.9983], ["S", 0.178, 0.4988, 0.1179], ["Mo", 0.5111, 0.332, 0.0584], ["S", 0.1787, 0.9998, 0.9984], ["S", 0.1782, 0.9997, 0.1181], ["Mo", 0.6777, 0.6657, 0.0582], ["S", 0.3448, 0.3323, 0.9983], ["S", 0.3443, 0.3334, 0.1179], ["Mo", 0.8449, 0.9997, 0.0581], ["S", 0.5114, 0.6655, 0.9982], ["S", 0.5094, 0.6643, 0.1174], ["Mo", 0.6787, 0.1662, 0.058], ["S", 0.3448, 0.8327, 0.999], ["S", 0.3448, 0.8326, 0.118], ["Mo", 0.8448, 0.4986, 0.0586], ["S", 0.5118, 0.1661, 0.9985], ["S", 0.5132, 0.1661, 0.1178], ["Mo", 0.012, 0.8325, 0.0579], ["S", 0.6784, 0.4989, 0.9988], ["S", 0.6782, 0.4994, 0.118], ["Mo", 0.0109, 0.3327, 0.0583], ["S", 0.6781, 0.9992, 0.9984], ["S", 0.6778, 0.9992, 0.1179], ["O", 0.2243, 0.7296, 0.5057], ["Ta", 0.8884, 0.6291, 0.4492], ["Hf", 0.8236, 0.001, 0.5661], ["O", 0.9471, 0.6334, 0.7993], ["O", 0.7683, 0.8234, 0.3173], ["O", 0.7554, 0.4566, 0.4049], ["O", 0.1056, 0.0044, 0.4162], ["O", 0.3852, 0.1276, 0.6039], ["Ta", 0.1675, 0.5041, 0.7291], ["O", 0.5479, 0.8824, 0.7135], ["O", 0.4762, 0.6254, 0.2994], ["O", 0.2884, 0.0918, 0.5042], ["O", 0.9316, 0.4491, 0.6025], ["Hf", 0.4056, 0.286, 0.5505], ["Ta", 0.7313, 0.9372, 0.6881], ["O", 0.2538, 0.6091, 0.3783], ["Hf", 0.9198, 0.613, 0.7261], ["O", 0.7468, 0.9121, 0.4928], ["O", 0.5692, 0.4122, 0.5988], ["O", 0.7416, 0.0377, 0.2471], ["O", 0.6388, 0.9362, 0.6117], ["O", 0.9031, 0.7412, 0.3886], ["Hf", 0.8676, 0.3237, 0.6639], ["O", 0.2961, 0.3156, 0.6247], ["O", 0.8111, 0.1529, 0.5254], ["Ta", 0.9536, 0.7993, 0.6151], ["O", 0.1608, 0.7169, 0.7283], ["O", 0.0768, 0.0242, 0.3213], ["Hf", 0.1473, 0.7581, 0.8146], ["O", 0.2117, 0.267, 0.5399], ["O", 0.5483, 0.4782, 0.2354], ["O", 0.2439, 0.56, 0.597], ["O", 0.7686, 0.4392, 0.6794], ["Ta", 0.0954, 0.9998, 0.4906], ["O", 0.8022, 0.1259, 0.6921], ["Ta", 0.6322, 0.5202, 0.6703], ["Hf", 0.2582, 0.1476, 0.3635], ["Ta", 0.7467, 0.4549, 0.3244], ["O", 0.4398, 0.2151, 0.4158], ["O", 0.315, 0.3063, 0.3068], ["Hf", 0.7395, 0.4083, 0.5684], ["Ta", 0.451, 0.266, 0.2703], ["O", 0.652, 0.3077, 0.2783], ["O", 0.1182, 0.9178, 0.7917], ["O", 0.1805, 0.5796, 0.8033], ["O", 0.7043, 0.6063, 0.4695], ["O", 0.8581, 0.0172, 0.3953], ["O", 0.5836, 0.2874, 0.5143], ["Hf", 0.0921, 0.5874, 0.5535], ["O", 0.3655, 0.8701, 0.7867], ["Ta", 0.8145, 0.0922, 0.4579], ["O", 0.3781, 0.0279, 0.6988], ["O", 0.148, 0.0961, 0.6987], ["Hf", 0.4824, 0.0889, 0.4616], ["O", 0.4982, 0.5687, 0.4045], ["O", 0.2591, 0.3135, 0.4047], ["O", 0.0067, 0.8018, 0.4837], ["O", 0.0512, 0.6065, 0.4227], ["Ta", 0.0362, 0.0049, 0.7559], ["Ta", 0.2954, 0.735, 0.4399], ["O", 0.836, 0.8981, 0.6361], ["Hf", 0.3398, 0.4791, 0.3483], ["O", 0.4866, 0.9976, 0.5276], ["O", 0.0881, 0.3804, 0.6674], ["O", 0.9878, 0.9451, 0.5596], ["Ta", 0.1433, 0.3422, 0.5969], ["O", 0.5699, 0.6521, 0.6585], ["O", 0.7414, 0.6246, 0.7252], ["O", 0.304, 0.5578, 0.4713], ["Hf", 0.34, 0.1878, 0.6716], ["O", 0.0162, 0.1194, 0.4815], ["O", 0.0829, 0.3968, 0.5325], ["O", 0.4873, 0.3624, 0.7032], ["Hf", 0.5133, 0.0396, 0.5978], ["O", 0.7959, 0.6227, 0.6077], ["Hf", 0.4453, 0.7011, 0.6182], ["Hf", 0.5279, 0.6601, 0.4783], ["O", 0.8348, 0.9174, 0.7417], ["O", 0.995, 0.8008, 0.6847], ["O", 0.2191, 0.3857, 0.7586], ["O", 0.4875, 0.8018, 0.446], ["O", 0.3799, 0.1136, 0.3167], ["O", 0.3777, 0.8471, 0.6324], ["O", 0.568, 0.4369, 0.3429], ["Ta", 0.356, 0.8497, 0.7083], ["O", 0.0682, 0.1491, 0.7952], ["Ta", 0.6493, 0.6688, 0.274], ["O", 0.9967, 0.3143, 0.4298], ["Hf", 0.5559, 0.4269, 0.4251], ["Hf", 0.1869, 0.3499, 0.4737], ["O", 0.4357, 0.4222, 0.4905], ["O", 0.3853, 0.188, 0.2106], ["O", 0.6782, 0.7811, 0.217], ["Ta", 0.0492, 0.4539, 0.3777], ["O", 0.9683, 0.1806, 0.6037], ["O", 0.7965, 0.612, 0.2846], ["O", 0.913, 0.4404, 0.3318], ["O", 0.131, 0.3914, 0.3305], ["O", 0.6654, 0.1143, 0.4343], ["O", 0.5176, 0.6806, 0.5529], ["O", 0.8937, 0.5271, 0.5134], ["O", 0.3293, 0.6416, 0.6952], ["O", 0.6889, 0.2281, 0.6115], ["O", 0.0796, 0.7483, 0.5904], ["O", 0.9658, 0.4476, 0.7286], ["O", 0.3329, 0.9187, 0.4245], ["Ta", 0.9264, 0.9129, 0.3626], ["O", 0.1841, 0.7767, 0.8866], ["H", 0.5803, 0.4706, 0.2014], ["H", 0.6983, 0.094, 0.2413], ["H", 0.7017, 0.8803, 0.2213], ["H", 0.7508, 0.0348, 0.2839], ["H", 0.2281, 0.7965, 0.9198], ["H", 0.452, 0.9116, 0.8055], ["H", 0.1592, 0.288, 0.7762], ["H", 0.1872, 0.5239, 0.8305]]}, "structure_after_r2scan": {"lattice_angstrom": [[11.0, 0.0, 0.0], [-5.5, 9.526, 0.0], [0.0, 0.0, 25.992]], "sites_fractional": [["Mo", 0.1697, 0.6265, 0.0564], ["S", 0.8371, 0.2944, 0.9961], ["S", 0.8367, 0.2932, 0.1162], ["Mo", 0.3373, 0.961, 0.0564], ["S", 0.0028, 0.6261, 0.9963], ["S", 0.0038, 0.6273, 0.1165], ["Mo", 0.1704, 0.1274, 0.0563], ["S", 0.8374, 0.7937, 0.9959], ["S", 0.8382, 0.7938, 0.1158], ["Mo", 0.3367, 0.4604, 0.0555], ["S", 0.0038, 0.1271, 0.9961], ["S", 0.0035, 0.127, 0.1163], ["Mo", 0.5038, 0.7934, 0.056], ["S", 0.1695, 0.4604, 0.9958], ["S", 0.1704, 0.46, 0.1162], ["Mo", 0.5029, 0.2932, 0.0563], ["S", 0.1708, 0.9611, 0.9963], ["S", 0.1706, 0.9608, 0.1165], ["Mo", 0.6704, 0.6273, 0.0561], ["S", 0.3368, 0.2933, 0.9958], ["S", 0.3365, 0.2948, 0.116], ["Mo", 0.8373, 0.9603, 0.056], ["S", 0.5042, 0.6272, 0.9957], ["S", 0.5027, 0.6263, 0.1159], ["Mo", 0.6702, 0.1271, 0.0558], ["S", 0.3366, 0.7937, 0.9966], ["S", 0.3372, 0.7936, 0.1163], ["Mo", 0.8369, 0.4603, 0.0565], ["S", 0.5032, 0.1271, 0.9959], ["S", 0.5045, 0.1272, 0.1162], ["Mo", 0.0042, 0.7938, 0.056], ["S", 0.6702, 0.4601, 0.9964], ["S", 0.6692, 0.4602, 0.1165], ["Mo", 0.0035, 0.2936, 0.0561], ["S", 0.6706, 0.9603, 0.9959], ["S", 0.67, 0.9604, 0.1157], ["O", 0.2283, 0.7429, 0.5079], ["Ta", 0.8932, 0.644, 0.4511], ["Hf", 0.8244, 0.0131, 0.5668], ["O", 0.9461, 0.6418, 0.7999], ["O", 0.7745, 0.8379, 0.3167], ["O", 0.7619, 0.4712, 0.4078], ["O", 0.1082, 0.0188, 0.418], ["O", 0.3875, 0.1401, 0.6039], ["Ta", 0.1669, 0.5126, 0.7301], ["O", 0.5464, 0.8917, 0.7136], ["O", 0.4821, 0.6386, 0.3008], ["O", 0.2935, 0.1051, 0.5047], ["O", 0.9341, 0.461, 0.6032], ["Hf", 0.4082, 0.2994, 0.551], ["Ta", 0.7298, 0.9488, 0.6884], ["O", 0.258, 0.6234, 0.3791], ["Hf", 0.9183, 0.6217, 0.7271], ["O", 0.7482, 0.9254, 0.4942], ["O", 0.5726, 0.4229, 0.5997], ["O", 0.7587, 0.0508, 0.2384], ["O", 0.6394, 0.9483, 0.6129], ["O", 0.9063, 0.7544, 0.3898], ["Hf", 0.8695, 0.3339, 0.6641], ["O", 0.3, 0.3288, 0.6242], ["O", 0.8128, 0.1663, 0.5262], ["Ta", 0.9547, 0.813, 0.6169], ["O", 0.1582, 0.7274, 0.728], ["O", 0.0795, 0.0404, 0.3228], ["Hf", 0.1462, 0.7688, 0.8148], ["O", 0.2113, 0.2742, 0.5399], ["O", 0.5512, 0.4868, 0.2378], ["O", 0.2448, 0.5712, 0.5987], ["O", 0.7689, 0.4489, 0.6789], ["Ta", 0.0992, 0.0161, 0.4922], ["O", 0.8007, 0.1375, 0.6933], ["Ta", 0.6315, 0.5278, 0.6715], ["Hf", 0.2609, 0.1613, 0.3649], ["Ta", 0.7531, 0.4712, 0.3268], ["O", 0.442, 0.2285, 0.4175], ["O", 0.3239, 0.3212, 0.3087], ["Hf", 0.7422, 0.4202, 0.569], ["Ta", 0.4594, 0.2762, 0.2726], ["O", 0.6589, 0.3208, 0.282], ["O", 0.1194, 0.928, 0.7896], ["O", 0.1796, 0.5909, 0.8036], ["O", 0.7097, 0.6216, 0.472], ["O", 0.8593, 0.0281, 0.397], ["O", 0.5872, 0.3047, 0.5133], ["Hf", 0.0949, 0.6023, 0.5556], ["O", 0.3641, 0.8806, 0.7869], ["Ta", 0.8175, 0.1084, 0.4587], ["O", 0.3797, 0.0394, 0.6985], ["O", 0.1449, 0.1004, 0.6936], ["Hf", 0.4831, 0.1006, 0.4627], ["O", 0.5025, 0.5804, 0.4066], ["O", 0.2628, 0.3273, 0.4064], ["O", 0.0102, 0.8178, 0.4853], ["O", 0.0566, 0.6207, 0.4249], ["Ta", 0.0347, 0.0078, 0.7515], ["Ta", 0.297, 0.7466, 0.4415], ["O", 0.8349, 0.9087, 0.6365], ["Hf", 0.3461, 0.4932, 0.3497], ["O", 0.4905, 0.0129, 0.5291], ["O", 0.09, 0.3914, 0.6678], ["O", 0.9897, 0.9583, 0.5611], ["Ta", 0.1453, 0.3537, 0.5975], ["O", 0.5665, 0.6575, 0.659], ["O", 0.7398, 0.6316, 0.7265], ["O", 0.3057, 0.5706, 0.4719], ["Hf", 0.3409, 0.1976, 0.6713], ["O", 0.016, 0.1319, 0.483], ["O", 0.0866, 0.4098, 0.5336], ["O", 0.4867, 0.3702, 0.7041], ["Hf", 0.5137, 0.0509, 0.5994], ["O", 0.7985, 0.6369, 0.6088], ["Hf", 0.446, 0.7123, 0.6194], ["Hf", 0.5337, 0.6761, 0.4793], ["O", 0.8327, 0.9259, 0.7414], ["O", 0.991, 0.8144, 0.6875], ["O", 0.2182, 0.395, 0.7595], ["O", 0.4902, 0.8153, 0.4471], ["O", 0.3811, 0.1236, 0.3194], ["O", 0.3763, 0.8573, 0.6328], ["O", 0.5745, 0.4497, 0.3463], ["Ta", 0.3539, 0.859, 0.7088], ["O", 0.0703, 0.1563, 0.7891], ["Ta", 0.654, 0.6821, 0.2737], ["O", 0.9972, 0.3262, 0.431], ["Hf", 0.5607, 0.4387, 0.4284], ["Hf", 0.189, 0.3633, 0.4748], ["O", 0.4387, 0.438, 0.4925], ["O", 0.4015, 0.1962, 0.213], ["O", 0.681, 0.7896, 0.2159], ["Ta", 0.0543, 0.4685, 0.3788], ["O", 0.9687, 0.1932, 0.6047], ["O", 0.7993, 0.6248, 0.2855], ["O", 0.9227, 0.462, 0.3327], ["O", 0.1366, 0.4039, 0.3327], ["O", 0.6669, 0.1277, 0.4353], ["O", 0.5171, 0.6941, 0.5539], ["O", 0.899, 0.5417, 0.5149], ["O", 0.3279, 0.6537, 0.6967], ["O", 0.6903, 0.2392, 0.6116], ["O", 0.0821, 0.761, 0.5938], ["O", 0.9661, 0.4579, 0.7288], ["O", 0.3344, 0.9305, 0.4261], ["Ta", 0.9293, 0.9267, 0.3636], ["O", 0.1835, 0.7909, 0.8864], ["H", 0.5833, 0.4789, 0.2038], ["H", 0.7028, 0.0948, 0.2328], ["H", 0.7077, 0.8908, 0.2195], ["H", 0.7814, 0.0625, 0.2746], ["H", 0.2169, 0.7997, 0.921], ["H", 0.4484, 0.9327, 0.8067], ["H", 0.1553, 0.2911, 0.7749], ["H", 0.1949, 0.5423, 0.8314]]}, "definitions": "The barrier for holes is the channel's valence edge less the insulator's, and that for electrons is the insulator's conduction edge less the channel's. By our own rule, the glass's valence edge passes over one filled level for every 20 anions, which in oxides usually puts it 0.2 to 0.7 eV under the highest, and with nitrogen can put it further. Its conduction edge passes over up to as many empty levels that are spread over fewer than ten atoms.", "run_times": ["r²SCAN and HSE06 on the channel in our DFT code, 2 runs (3 to 12 atoms): 8 to 30 s each on 16 vCPUs (AMD EPYC, Intel Xeon).", "melt, quench and vibrations of the glass with PET-MAD, 6 runs (104 atoms): 1,534 to 1,599 s each on 4 vCPUs (AMD EPYC).", "r²SCAN relaxation of the glass in our DFT code, 6 runs (104 atoms): 231 to 659 s each on 16 vCPUs (AMD EPYC, Intel Xeon).", "levels of the glass in our DFT code, once with HSE06 and twice with dielectric-dependent PBE0, 6 runs (104 atoms): 315 to 992 s each on 16 vCPUs (AMD EPYC, Intel Xeon).", "melt and quench of the film with PET-MAD, 16 runs (116 atoms): 1,601 to 2,113 s each on 4 vCPUs (AMD EPYC).", "relaxation of the sheet on the film with PET-MAD and D3, 16 runs (152 atoms): 332 to 629 s each on 4 vCPUs (AMD EPYC).", "r²SCAN+rVV10 relaxation of the stack in our DFT code, 16 runs (152 atoms): 73 to 117 s each on 16 vCPUs (AMD EPYC)."]}